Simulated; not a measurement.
{"formula": "BaFe2C2", "space_group": "I4/mmm", "property": "magnetic moments under pressure", "method": {"name": "r²SCAN, from cells of slightly less and more volume with the shape and atoms relaxed, at 0 K", "program": "dft", "known_error": "In our tests of r²SCAN on three strongly magnetic metals, the net moment's fall with pressure was within 12% of the measured one in two of them, but three times too small in YFe₂, and in 29 crystals whose d ln m/d ln V was 1 or more, another meta-GGA found no magnetic order in half, and typically differed by a factor of two in the rest."}, "notes": ["The remaining notes are on the crystal's structure and ground state.", "r²SCAN puts the magnetic metals Cr, Fe and Co too low in energy beside many of their compounds, so one that has been made can seem unstable, most of all where that element is among its competing phases.", "r²SCAN can give a metal moments that are too large, or that the real one lacks, and can choose the wrong order."], "values": {"log_moment_slope_with_log_volume": 3.11, "hydrostatic_bulk_modulus_GPa": 97.6}, "structure": {"cell": {"a": 3.548, "c": 11.241}, "sites": [["Ba", "2a", 0, 0, 0], ["Fe", "4d", 0, 0.5, 0.25], ["C", "4e", 0, 0, 0.3182]], "relaxed_in": "r²SCAN", "starting_structure": "a calculated one, made by putting other elements into a structure from the Materials Project or the Crystallography Open Database and relaxing it with the learned potential PET-OMat"}, "ground_state": {"method": "r²SCAN", "program": "dft", "energy_above_hull_meV_per_atom": 161, "magnetic_order": "antiferromagnetic"}, "notes_on_the_results": {"notes": ["With 2% less and more volume (steps of 0.02 in ln V), and the shape and atoms relaxed, in the same magnetic order, the pressure changes by +2.05 and −1.86 GPa, which is a bulk modulus of 97.6 GPa. Each 1% of volume changes a by 0.28% and c by 0.43%.", "The integral of the spin density's size, which is 0.75 μB per atom, changes by −6.36% when squeezed and by +6.06% when stretched, so d ln m/d ln V is 3.11."]}, "run_times": {"this_property": ["r²SCAN relaxation in a fixed cell, 5 runs (10 atoms, 588 k-points, spin-polarised): from 8 s (1 step) to 19 s (3 steps) on 16 vCPUs (AMD EPYC), summing to 67 s."]}}